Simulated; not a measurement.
{"formula": "Y6AgS5", "space_group": "C2/m", "property": "orbital make-up of the electronic states", "method": {"name": "r²SCAN, with Löwdin's projections of the states", "program": "our DFT code", "known_error": "In our tests on 61 crystals, our DFT code and VASP agreed within 0.05 eV on a centre and 1 point on a share nine times in ten, but another choice of orbitals often changes a share by 10 to 60% of itself, and typically moves a centre by 0.1 eV, or by 0.3 for an early metal's d and 0.7 for a metal's p."}, "notes": ["Our DFT code projects the states on free atoms' orbitals, made orthogonal by Löwdin's method, and our own script averages over energy, so counts and shares are approximate.", "A shell's centre is the mean energy of the middle 80% of its filled states, over all its element's atoms, and its marks are the means around their 10% and 90% points. Its count includes its share of the bonds, so a formally empty shell has one too.", "Energies are from the Fermi level, and states are counted down to −12 eV, or −17 for Y 4d and S 3p. A shell may have gaps between its marks, so its centre is a mean and needn't be a level. Weight in a distant band can pull a mark far out, and the centre too.", "Densities of states are of both spins, and are converged to about 5%, except beside narrow peaks and in dips. Those at the Fermi level are averaged over about 0.1 eV, so beside a steep edge they take in its tail.", "The rest of the states lies in shells that aren't named, such as most elements' outer s, or in no orbital, as between the atoms. Most metals' empty p shells aren't projected on, so their neighbours' counts and shares take in part of that weight.", "The d shell of Y is wide enough to take in part of the neighbours' states, so its weight in the filled states and at the Fermi level can be too high."], "values": {"filled_shells": {"Ag 4d": {"electrons_per_atom": 9.7, "centre_eV": -5.83, "lower_mark_eV": -6.1, "upper_mark_eV": -5.2}, "Y 4d": {"electrons_per_atom": 2.2, "centre_eV": null, "lower_mark_eV": null, "upper_mark_eV": -0.4}, "S 3p": {"electrons_per_atom": 4.6, "centre_eV": -5.31, "lower_mark_eV": -6.4, "upper_mark_eV": -4.5}}, "states_at_the_fermi_level_per_eV_per_atom": 0.39, "mean_states_per_eV_per_atom_in_ranges_from_the_fermi_level": {"−1.5 to 0 eV": 0.39, "−0.3 to 0 eV": 0.35, "0 to 0.3 eV": 0.39, "0 to 1.5 eV": 0.52}, "shares_at_the_fermi_level_percent": {"Y 4d": 77, "S 3p": 8, "Ag 4d": 1, "the rest": 15}, "states_at_the_fermi_level_per_eV_per_atom_of_its_element": {"Ag 4d": 0.029, "Y 4d": 0.6, "S 3p": 0.071}}, "structure": {"cell": {"a": 6.859, "b": 11.872, "c": 6.845, "beta": 109.5}, "sites": [["Ag", "2a", 0, 0, 0], ["Y", "4i", 0.2566, 0, 0.745], ["Y", "8j", 0.2453, 0.3287, 0.7467], ["S", "2d", 0, 0.5, 0.5], ["S", "4g", 0, 0.3345, 0], ["S", "4h", 0, 0.1668, 0.5]], "relaxed_in": "r²SCAN", "starting_structure": "a calculated one from the Alexandria database"}, "ground_state": {"method": "r²SCAN", "program": "our DFT code", "energy_above_hull_meV_per_atom": 19, "magnetic_order": "none"}, "notes_on_the_results": {"notes": ["Part of Y 4d lies far down, among the s bands, which pull its lower mark down to −10.0 eV, and can pull its centre too, which comes out at −3.39 eV, so neither is given as a value.", "Within 1.5 eV of the Fermi level the density of states, per eV and atom and averaged over about 0.1 eV, is highest (0.69) at the upper end of that range. Within 1.5 eV of the Fermi level it is lowest (0.067) at the lower end of that range."]}, "run_times": {"this_property": ["Our DFT code, r²SCAN single point with density of states (12 atoms, 6×6×6 k-mesh, 1,440-point k-mesh for the density of states): 45 s on 16 vCPUs (AMD EPYC)."]}}